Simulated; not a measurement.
{"formula": "SmRu2", "space_group": "P6_3/mmc", "property": "Bader charges", "method": {"name": "r²SCAN, with Bader's analysis of the density", "program": "our DFT code", "known_error": "In our tests on ten compounds of lanthanides with 4f in the core, our DFT code's charge on the lanthanide was 0.03 to 0.08 e higher than VASP's, and no other element's differed by more."}, "notes": ["A Bader charge is not an oxidation state: in a salt it's usually smaller, and in an alloy it also counts how the atoms share the space.", "Our own script averages the atoms' charges, and gives any maximum of the density on a bond between two like atoms of a non-metal or metalloid to those atoms.", "Electrons between the atoms, as in an electride, count as an atom's unless the density has a maximum there.", "The remaining notes are on the crystal's structure and ground state.", "Sm is calculated as trivalent, with its 4f electrons held in the core, so their moment and levels are left out. Its PAW file is pslibrary's, regenerated with an added f projector that was set by agreement with VASP."], "caution": "The crystal's structure or ground state is in some doubt; see the notes after the results.", "structure": {"cell": {"a": 5.261, "c": 9.059}, "sites": [["Sm", "4f", "1/3", "2/3", 0.0668], ["Ru", "2a", 0, 0, 0], ["Ru", "6h", 0.8306, 0.6612, 0.25]], "relaxed_in": "r²SCAN", "starting_structure": "a calculated one from the Materials Project"}, "values": {"mean_charges_e": {"Sm": 1.41, "Ru": -0.7}, "mean_basin_volumes_Å3": {"Sm": 16.9, "Ru": 18.7}}, "ground_state": {"method": "r²SCAN", "program": "our DFT code", "energy_above_hull_meV_per_atom": 0, "magnetic_order_without_4f_moments": "antiferromagnetic", "kind_of_order_is_decided_in_this_method": false}, "notes_on_the_results": {"notes": ["The remaining notes are on the crystal's structure and ground state.", "Learned potentials relaxed some other structures of this formula and put them higher, and DFT didn't calculate them, so one may still be lower.", "The magnetic order is undecided, since the lowest states are too close to rank with confidence. DFT often gives a metal weak moments, outside its 4f shells, that the real one lacks, so this one's may not be real.", "The ground state leaves out spin–orbit coupling, which is strong on Ru, and can change or remove the moments, and with them the order and any gap."]}, "run_times": {"this_property": ["Our DFT code, r²SCAN single point with Bader charges (12 atoms, 600 k-points, spin-polarised): 65 s on 16 vCPUs (AMD EPYC)."]}}